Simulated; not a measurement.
{"formula": "Sr2Ca6Au", "space_group": "Fm-3m", "property": "phonon-limited electrical resistivity", "method": {"name": "An attempt at harmonic phonons and their coupling to the electrons by linear response in r²SCAN, without spin–orbit coupling, and then at the Boltzmann equation, whose result our own script scales to the converged plasma energy", "program": "dft", "known_error": "In our tests it gave 0.35 to 1.6 times the measured resistivities of 37 compounds, and typically 0.85 times."}, "notes": ["By Drude's formula, the resistivity is scaled from the plasma energy on the Fermi surface's mesh to the converged one. The mean free path isn't scaled, and its change with the mesh isn't given. With an eighth of the points on the mesh for the Fermi surface, the resistivity comes out within 1%, and the wire's differs by under 1%. The full mesh's density of states is within 3% of the converged one. The phonons' own mesh wasn't refined. At q = (0.5, 0.5, 0.5) in the reciprocal axes of the cell that is given, where a distortion would double the primitive cell, the phonons are merely interpolated, so an instability there could be missed.", "Spin–orbit coupling is left out, which may matter with Au.", "The remaining notes are on the crystal's structure and ground state.", "r²SCAN can give a metal moments that are too large, or that the real one lacks, and can choose the wrong order."], "caution": "Some of these results are doubtful; see the notes after them.", "structure": {"cell": {"a": 11.554}, "sites": [["Sr", "8c", 0.25, 0.25, 0.25], ["Ca", "24e", 0.2527, 0, 0], ["Au", "4a", 0, 0, 0]], "relaxed_in": "r²SCAN", "starting_structure": "a calculated one from the Alexandria database"}, "values": {"resistivity_300K_microohm_cm": null}, "ground_state": {"method": "r²SCAN", "program": "dft", "energy_above_hull_meV_per_atom": 23, "magnetic_order": "ferromagnetic"}, "notes_on_the_results": {"notes": ["No value is given. The ground state has moments, which a run in PBEsol didn't keep, and this calculation is of the crystal without them.", "The run's numbers follow all the same. They may be far off.", "The DFT code relaxed the crystal again in r²SCAN, where its volume is 0.2% smaller. Linear response gave its harmonic phonons and their coupling to the electrons, on a mesh that stands for a supercell 12 Å wide. The electrons' smearing of 0.4 eV, with which the phonons were calculated, can hide a weak charge-density wave. For the sums over the Fermi surface, the phonons and their coupling were interpolated onto a much denser mesh.", "By the Boltzmann equation, phonons give a perfect crystal 22.3 μΩ cm at 300 K.", "Carriers, in r²SCAN: a plasma energy of 3.10 eV, 1.14 states per eV per atom at the Fermi level, and a root mean square speed of 0.37 × 10⁶ m/s. The density of states is averaged over much less than 0.1 eV, and a mean over that range differs from it.", "Scattering: λ = 0.19, and λ_tr = 0.19 with each collision counted by how much it turns the current. Half of λ_tr comes from phonons under 7.7 meV. The lifetime, by Drude's formula, is 22.8 fs.", "In μΩ cm, the resistivity is 1207 λ_tr over the square of the plasma energy in eV, times 0.98 for how fully 300 K excites the phonons, and times 0.96 for the rest: the current favours the states that scatter least, and the bands change within kT of the Fermi level. With only the temperature and the phonons' excitation changed, as in Ziman's formula, it rises by 0.344% per K at 300 K, and falls to 4.73 μΩ cm at 77 K, where that formula errs high. Half of the resistivity at 77 K comes from phonons under 6.6 meV.", "The mean free path, weighted by the current, is 10.4 nm. A square wire 8 nm wide along an edge of the cubic cell would have 50.2 μΩ cm, if its walls scatter every electron diffusely. Wires in other directions may differ: in our two tests on cubic metals, they gave up to 7% more in NiAl, and about twice as much in ReO₃."]}, "run_times": {"this_property": ["r²SCAN single point (9 atoms, 3×3×3 k-mesh): 11 s on 4 vCPUs (Intel Xeon).", "r²SCAN relaxation (9 atoms, 5×5×5 k-mesh, 4 steps): 26 s on 4 vCPUs (Intel Xeon).", "r²SCAN relaxation (9 atoms, 6×6×6 k-mesh, 4 steps): 10 s on 16 vCPUs (Intel Xeon).", "r²SCAN DFPT electron–phonon coupling with its ground state, Boltzmann resistivity and Eliashberg equations (9 atoms, 108 k-points, 4-point q-mesh, 4,000-point fine k- and q-mesh): 46 min on 32 vCPUs (Intel Xeon).", "Together these used 25 vCPU-hours."]}}